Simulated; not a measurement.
{"formula": "SrTiO3", "space_group": "R-3c", "property": "spin–orbit splittings at the band edges", "method": {"name": "r²SCAN with spin–orbit coupling", "program": "dft", "known_error": "In our tests on 11 semiconductors with no atom heavier than tellurium, r²SCAN's split-off energies were typically 5% under the measured ones (in Carrier and Wei, arXiv:cond-mat/0403409), while its gaps are usually too narrow, and its spin splittings have had only one test against measurement (Sakano et al., arXiv:1205.3005)."}, "notes": ["The bands, and so the gap, were made self-consistent with spin–orbit coupling, with no atom moved.", "The crystal has an inversion, which with time reversal keeps every level twofold, so no band's spins are split.", "The remaining notes are on the crystal's structure and ground state.", "The gap in r²SCAN is typically 20 to 30% too narrow, by our tests."], "values": {"r²SCAN_gap_without_the_coupling_eV": 2.32, "r²SCAN_gap_with_the_coupling_eV": 2.31, "valence_top_at": "Γ", "conduction_bottom_at": "Γ", "valence_spin_splitting_meV": 0, "valence_spin_splitting_coefficient_α_eV_Å": 0, "conduction_spin_splitting_meV": 0, "conduction_spin_splitting_coefficient_α_eV_Å": 0}, "measured": ["The measured band gap is 3.25 eV, at an unstated temperature, for the crystal whose published structure has space group Pm-3m (quoted by Ricca and Aschauer, arXiv:2202.01073, 2022).", "A measured gap includes the effects of vibrations and of spin–orbit coupling, which usually narrow it, and an optical one is lower again by the exciton's binding. Where the gap is indirect, a value that isn't said to be direct or indirect may be the lowest direct gap.", "Measured on SrTiO3 (perovskite): band gap 3.2 eV (n-type anode, band-gap light photon energy).", "Measured on SrTiO3 (perovskite): band gap 3.2 eV (approximate value).", "Measured on SrTiO3 (cubic perovskite, Pm-3m): band gap 3.25 eV."], "structure": {"cell": {"a": 5.526, "c": 13.518}, "sites": [["Sr", "6a", 0, 0, 0.25], ["Ti", "6b", 0, 0, 0], ["O", "18e", 0.4815, 0, 0.25]], "relaxed_in": "r²SCAN", "starting_structure": "a calculated one from the Open Quantum Materials Database"}, "ground_state": {"method": "r²SCAN", "program": "dft", "energy_above_hull_meV_per_atom": 0, "magnetic_order": "none"}, "notes_on_the_results": {"notes": ["Without the coupling, the conduction edge at Γ has three levels within 5.0 meV. With it, the second pair of levels there lies 2.8 meV higher than the first, and the third 31 meV higher. The closest fit to one threefold level has a split-off energy of 29 meV, with the reverse of the coupling's sign in p orbitals. That doesn't count as a value, since unrelated levels can fit so small an energy by chance.", "Without the coupling, the valence edge isn't a threefold level that lies clear of the other bands, so it gets no split-off energy."]}, "run_times": {"this_property": ["r²SCAN+SOC single point with band energies (10 atoms, 4×4×4 k-mesh, with a search for the band edges over many further k-points): 5 s on 16 vCPUs (AMD EPYC)."]}}